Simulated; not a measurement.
{"formula": "NdCu9Sn4", "space_group": "I4/mcm", "property": "plasma frequency and Fermi velocity", "method": {"name": "r²SCAN", "program": "Our DFT code and BoltzTraP2 26.3.1", "known_error": "In our tests on 28 metals, its plasma frequencies missed the measured ones by 13% in the median and were mostly too high, most of all in the magnets Fe and FeSn, at 1.7 and 2.6 times the measured."}, "notes": ["BoltzTraP2 interpolated the bands from 288 irreducible k-points. The sums over the Fermi surface are at 300 K, without spin–orbit coupling. The plasma frequency is Drude's, unscreened. All electrons are taken to have one mean free path λ, which isn't calculated. Correlations that make electrons heavier are left out.", "The remaining notes are on the crystal's structure and ground state.", "Nd is calculated as trivalent, with its 4f electrons held in the core, so their moment and levels are left out. Its PAW file is pslibrary's, regenerated with an added f projector that was set by agreement with VASP.", "The ground state's values with spin–orbit coupling are our DFT code's without it, plus the changes that VASP finds in r²SCAN, since our DFT code can't add it with our PAW files that hold 4f electrons in the core."], "values": {"plasma_frequency_eV": 2.69, "rms_fermi_velocity_1e5_m_per_s": 4.58, "resistivity_times_mean_free_path_1e-16_ohm_m2": 34.9, "lowest_plasma_frequency_eV": 2.58, "highest_plasma_frequency_eV": 2.89, "resistivity_times_mean_free_path_along_best_axis_1e-16_ohm_m2": 29.8, "resistivity_times_mean_free_path_along_worst_axis_1e-16_ohm_m2": 38.2}, "structure": {"cell": {"a": 8.564, "c": 12.318}, "sites": [["Nd", "4a", 0, 0, 0.25], ["Cu", "4d", 0, 0.5, 0], ["Cu", "16k", 0.0549, 0.2006, 0], ["Cu", "16l", 0.1082, 0.6082, 0.3265], ["Sn", "16l", 0.1854, 0.6854, 0.1269]], "relaxed_in": "r²SCAN", "starting_structure": "a calculated one from the Materials Project"}, "ground_state": {"method": "r²SCAN", "program": "our DFT code", "energy_above_hull_meV_per_atom": 0, "magnetic_order_without_4f_moments": "none"}, "notes_on_the_results": {"notes": ["The plasma frequency is 2.58 eV in the ab plane and 2.89 along c, with a root mean square of 2.69. On their own k-mesh, these sums have 0.21 states per eV and atom at the Fermi level.", "The resistivity times λ is 38.2 × 10⁻¹⁶ Ω m² in the ab plane and 29.8 along c, with a harmonic mean of 34.9."]}, "run_times": {"this_property": ["Our DFT code, r²SCAN single point with band energies, 7 runs (28 atoms, 5×5×5 k-mesh): from 31 s (bands at 27 k-points) to 4.0 min (bands at 320 k-points) on 16 vCPUs (Intel Xeon), summing to 13 min.", "BoltzTraP2, band interpolation and Boltzmann transport, 4 runs (28 atoms, 7 bands): from 3 s (27 irreducible k-points) to 7 s (288 irreducible k-points) on 4 vCPUs (AMD EPYC), summing to 17 s.", "Together these used 3.6 vCPU-hours."]}}